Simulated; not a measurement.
{"material": "amorphous Ta₀.₇Ca₀.₃O₂.₀₅ on monolayer WS₂", "family": "amorphous insulators on monolayer channels", "design": {"channel": "WS2", "host": "Ta", "guest": "Ca", "share": 0.3, "nitrogen": 0}, "what": "one periodic stack of amorphous Ta₀.₇Ca₀.₃O₂.₀₅ and monolayer WS₂, with two interfaces", "formula": "Ca11Ta26W12H8O80S24", "method": "A stack is periodic, with one perfect trigonal prismatic sheet of 12 formula units between the two faces of a film of the insulator. The film was melted and quenched alone by the learned potential PET-MAD, with every mass set to 25 u, and four hydrogens on each face, which extra anions balance (two H₂O in an oxide). Restraints kept it within 21 Å, the anions apart, and each hydrogen on an anion near its face. That potential, with D3's dispersion, laid the sheet on the film and set the stack's height. Then r²SCAN+rVV10 relaxed its atoms for up to about eight steps at Γ, and r²SCAN at one other k-point lined up the sheet and the film's middle by the potentials at their atoms. The insulator's edges are medians over 6 cells of the glass alone, which PET-MAD quenched and r²SCAN relaxed. They are from PBE0 with 1/ε∞ of exact exchange, in one snapshot of PET-MAD's zero-point and 300 K vibrations. The sheet is cut from the 2H crystal, as r²SCAN+rVV10 relaxes that. Its edges are the free sheet's in HSE06, each moved as spin–orbit coupling moves r²SCAN's. The code is our DFT code, but for the crystal, the spin–orbit shifts and the glass's ε∞, which are VASP's.", "check_against_measurements": {"summary": "This method failed its check, against 20 barriers for holes by photoemission on MoS₂ and WS₂ of one or more layers. A change of insulator was 1.31 eV off (root mean square), where 0.5 was allowed and predicting no change gives 1.28. The values were 1.0 eV off, and the worst, one each of TiO₂ and ZnO, 2.5 eV. Three changes of channel on silica were 0.95 eV off, against 0.57. Six conduction edges by internal photoemission were from 0.4 eV too low to 1.4 eV too high. These figures are from before hydrogen was tethered to the anions in the melt. The channel's gap, which the barrier for electrons subtracts, is unchecked, as are the density, the permittivity and the bonds.", "properties": {}}, "caveats": ["The barriers rest on the dipoles of the film's faces, which the potential and the assumed amount of hydrogen set, and the standard errors leave that out. The potential feels no long-range field, and nothing keeps a film unpolarised. So a stack's barriers are for the film's middle, between faces whose own can differ by 2 eV. An insulator that is grown on a sheet may meet it quite differently, and its screening of the sheet's gap isn't included.", "A stack has a gap if r²SCAN gives it over 0.3 eV at its one k-point. The others are averaged in, and the mean is unsound if they are the majority.", "By our own rule, a cell is partly crystallised if its cations' strongest Bragg peak is over half a perfect crystal's. Glassy ones have 0.15 to 0.4 of it, and some lie between.", "The hybrid's gaps of these glasses can miss those of real films by about 2 eV either way. Silica's is 9.9 eV against a measured 8.9 (Afanas'ev and Stesmans, 2000).", "The quick quench leaves defects in some films, such as molecules of water, or silicon with under four anions."], "this_stack": {"electron_barrier_ev": 1.342, "hole_barrier_ev": 2.591, "r2scan_gap_at_one_k_point_ev": 2.496}, "mean_of_all_stacks": {"electron_barrier_ev": 1.362, "hole_barrier_ev": 2.572, "percent_with_a_gap": 100.0}, "partly_crystallised": false, "strongest_bragg_peak_of_the_cations": 0.272, "closest_pair_across_without_hydrogen": {"atoms": "S–O", "angstrom": 2.92}, "hydrogens_on_no_anion": 0, "quench_ps": 15.6, "structure_from_learned_potential": {"lattice_angstrom": [[10.97, 0.0, 0.0], [-5.485, 9.5, 0.0], [0.0, 0.0, 27.887]], "sites_fractional": [["W", 0.1604, 0.6671, 0.0489], ["S", 0.8271, 0.3345, 0.9923], ["S", 0.8261, 0.334, 0.1039], ["W", 0.3262, 0.0001, 0.0485], ["S", 0.9933, 0.668, 0.9938], ["S", 0.993, 0.6667, 0.1047], ["W", 0.1601, 0.1671, 0.0481], ["S", 0.8261, 0.8333, 0.9927], ["S", 0.8261, 0.8347, 0.1047], ["W", 0.3268, 0.5001, 0.049], ["S", 0.9931, 0.1672, 0.9921], ["S", 0.9935, 0.1666, 0.1036], ["W", 0.4928, 0.8336, 0.0487], ["S", 0.1609, 0.5006, 0.993], ["S", 0.1592, 0.5001, 0.1047], ["W", 0.4926, 0.3339, 0.0485], ["S", 0.1596, 0.9996, 0.9924], ["S", 0.1604, 0.0012, 0.1045], ["W", 0.6594, 0.6669, 0.0488], ["S", 0.3267, 0.3345, 0.9923], ["S", 0.3258, 0.3329, 0.1046], ["W", 0.8268, 0.0003, 0.0483], ["S", 0.4929, 0.6673, 0.9929], ["S", 0.493, 0.668, 0.1049], ["W", 0.6599, 0.1677, 0.0482], ["S", 0.3263, 0.8331, 0.9927], ["S", 0.3264, 0.8342, 0.1045], ["W", 0.8257, 0.5, 0.0486], ["S", 0.4929, 0.1669, 0.9925], ["S", 0.4933, 0.167, 0.1043], ["W", 0.9929, 0.8346, 0.0489], ["S", 0.6598, 0.5007, 0.9926], ["S", 0.6596, 0.5002, 0.1046], ["W", 0.9933, 0.3336, 0.0483], ["S", 0.6594, 0.0003, 0.9926], ["S", 0.6608, 0.0019, 0.1041], ["Ca", 0.9273, 0.1111, 0.598], ["Ta", 0.9382, 0.4918, 0.3101], ["O", 0.4955, 0.7559, 0.4058], ["O", 0.862, 0.8881, 0.6104], ["O", 0.0574, 0.6592, 0.348], ["O", 0.8412, 0.6832, 0.5458], ["O", 0.6505, 0.2715, 0.8148], ["O", 0.0282, 0.5409, 0.9004], ["O", 0.6492, 0.7816, 0.2685], ["Ta", 0.7664, 0.9977, 0.7279], ["O", 0.1378, 0.7674, 0.632], ["O", 0.4363, 0.9941, 0.7634], ["O", 0.2213, 0.0255, 0.4681], ["Ta", 0.7129, 0.697, 0.6261], ["O", 0.9972, 0.546, 0.5495], ["Ta", 0.5126, 0.8328, 0.2687], ["O", 0.4564, 0.9711, 0.4167], ["O", 0.1776, 0.7793, 0.8484], ["O", 0.5785, 0.294, 0.4023], ["O", 0.3446, 0.6913, 0.2915], ["Ta", 0.8669, 0.9948, 0.4023], ["O", 0.5804, 0.4692, 0.5374], ["Ta", 0.1877, 0.6958, 0.5739], ["O", 0.7452, 0.8334, 0.3645], ["O", 0.0904, 0.2653, 0.6544], ["O", 0.6356, 0.7437, 0.6768], ["O", 0.3036, 0.0616, 0.8157], ["O", 0.3641, 0.5221, 0.6689], ["O", 0.9056, 0.4063, 0.7091], ["O", 0.7868, 0.0498, 0.2405], ["Ta", 0.1951, 0.4389, 0.5046], ["O", 0.8237, 0.1573, 0.7704], ["O", 0.7205, 0.3746, 0.5854], ["O", 0.88, 0.9248, 0.4594], ["Ca", 0.0995, 0.6272, 0.6953], ["O", 0.7893, 0.1055, 0.4081], ["O", 0.9344, 0.4639, 0.8075], ["O", 0.196, 0.6654, 0.7745], ["O", 0.3572, 0.5113, 0.5554], ["O", 0.1612, 0.2752, 0.7683], ["O", 0.3722, 0.5276, 0.4672], ["O", 0.6036, 0.7276, 0.5726], ["O", 0.3943, 0.8318, 0.5951], ["O", 0.4583, 0.5304, 0.351], ["O", 0.1718, 0.5538, 0.6191], ["Ta", 0.0272, 0.8562, 0.6043], ["Ca", 0.3005, 0.8449, 0.3469], ["O", 0.1, 0.4518, 0.3682], ["O", 0.2745, 0.2866, 0.8654], ["Ta", 0.7266, 0.4695, 0.418], ["O", 0.8469, 0.5554, 0.2746], ["O", 0.2686, 0.6695, 0.5145], ["O", 0.7282, 0.5924, 0.3684], ["O", 0.3192, 0.295, 0.6044], ["Ta", 0.222, 0.1335, 0.5162], ["Ta", 0.9227, 0.2384, 0.2577], ["O", 0.3965, 0.5653, 0.7672], ["Ta", 0.811, 0.3194, 0.7644], ["O", 0.227, 0.72, 0.4244], ["Ta", 0.5527, 0.8833, 0.5562], ["Ta", 0.5219, 0.5923, 0.5137], ["Ca", 0.0001, 0.82, 0.4825], ["O", 0.9615, 0.2954, 0.1918], ["O", 0.7652, 0.076, 0.6697], ["O", 0.4785, 0.8751, 0.205], ["O", 0.5593, 0.7871, 0.4943], ["Ta", 0.2534, 0.8624, 0.7846], ["O", 0.5948, 0.8473, 0.7508], ["Ta", 0.5894, 0.6529, 0.39], ["O", 0.411, 0.1974, 0.5359], ["O", 0.4995, 0.1784, 0.6307], ["Ta", 0.4633, 0.1927, 0.7672], ["Ta", 0.1104, 0.5806, 0.8382], ["Ca", 0.7278, 0.2547, 0.651], ["O", 0.0113, 0.939, 0.281], ["Ca", 0.1295, 0.1205, 0.7073], ["Ta", 0.142, 0.0839, 0.3165], ["O", 0.1433, 0.0024, 0.6421], ["O", 0.4451, 0.3448, 0.7918], ["O", 0.704, 0.0459, 0.5735], ["O", 0.0495, 0.0841, 0.3751], ["O", 0.6242, 0.5785, 0.4505], ["O", 0.0968, 0.336, 0.5605], ["O", 0.3006, 0.2703, 0.2936], ["O", 0.8497, 0.4246, 0.3794], ["Ta", 0.0531, 0.5498, 0.41], ["Ta", 0.5019, 0.3208, 0.595], ["O", 0.9091, 0.9641, 0.7282], ["Ta", 0.4128, 0.8142, 0.4535], ["O", 0.8786, 0.6903, 0.6422], ["O", 0.717, 0.3794, 0.4827], ["O", 0.9227, 0.6048, 0.4479], ["Ca", 0.6516, 0.1518, 0.362], ["Ca", 0.504, 0.1516, 0.4693], ["O", 0.3523, 0.1594, 0.7157], ["O", 0.2184, 0.4941, 0.8432], ["O", 0.5331, 0.9691, 0.3121], ["Ca", 0.2476, 0.4554, 0.311], ["O", 0.194, 0.2685, 0.4849], ["O", 0.0538, 0.2143, 0.2893], ["Ta", 0.3001, 0.3932, 0.8058], ["O", 0.1467, 0.8588, 0.7351], ["O", 0.1342, 0.8298, 0.5492], ["O", 0.4774, 0.9537, 0.5075], ["O", 0.5935, 0.495, 0.6307], ["O", 0.0612, 0.0169, 0.5519], ["Ca", 0.3311, 0.9678, 0.6674], ["O", 0.0598, 0.4406, 0.4644], ["O", 0.0519, 0.4565, 0.2681], ["O", 0.6376, 0.259, 0.7285], ["Ta", 0.4561, 0.6838, 0.7134], ["Ta", 0.2315, 0.4106, 0.621], ["O", 0.8095, 0.2772, 0.3002], ["Ca", 0.8162, 0.7362, 0.2962], ["Ta", 0.8126, 0.5013, 0.5361], ["O", 0.3503, 0.7611, 0.696], ["O", 0.2579, 0.0196, 0.335], ["H", 0.555, 0.9402, 0.185], ["H", 0.0237, 0.3938, 0.1855], ["H", 0.7752, 0.9564, 0.2467], ["H", 0.3923, 0.2874, 0.3028], ["H", 0.263, 0.099, 0.8381], ["H", 0.2271, 0.2953, 0.8931], ["H", 0.0175, 0.5987, 0.9243], ["H", 0.6625, 0.3086, 0.8467]]}, "structure_after_r2scan": {"lattice_angstrom": [[10.97, 0.0, 0.0], [-5.485, 9.5, 0.0], [0.0, 0.0, 27.887]], "sites_fractional": [["W", 0.1594, 0.6721, 0.045], ["S", 0.8253, 0.3385, 0.9883], ["S", 0.8251, 0.3388, 0.1006], ["W", 0.3253, 0.0049, 0.0445], ["S", 0.9924, 0.6735, 0.9895], ["S", 0.9919, 0.6723, 0.101], ["W", 0.1591, 0.1718, 0.0442], ["S", 0.8253, 0.8382, 0.9882], ["S", 0.8253, 0.8394, 0.101], ["W", 0.3259, 0.5054, 0.0452], ["S", 0.9925, 0.1724, 0.9877], ["S", 0.9927, 0.1708, 0.1001], ["W", 0.4918, 0.8385, 0.0448], ["S", 0.1603, 0.5054, 0.9889], ["S", 0.1583, 0.5048, 0.1013], ["W", 0.4923, 0.3386, 0.0446], ["S", 0.1588, 0.005, 0.9881], ["S", 0.1593, 0.006, 0.1009], ["W", 0.6589, 0.6721, 0.0448], ["S", 0.3262, 0.3398, 0.9886], ["S", 0.3253, 0.3377, 0.101], ["W", 0.8258, 0.0052, 0.0441], ["S", 0.4919, 0.6717, 0.9886], ["S", 0.4927, 0.6726, 0.1013], ["W", 0.6587, 0.1723, 0.0445], ["S", 0.3252, 0.8379, 0.9883], ["S", 0.3256, 0.839, 0.1011], ["W", 0.825, 0.505, 0.0447], ["S", 0.4919, 0.1719, 0.9882], ["S", 0.492, 0.1716, 0.1008], ["W", 0.9921, 0.8398, 0.0449], ["S", 0.6588, 0.5055, 0.9883], ["S", 0.6587, 0.5052, 0.101], ["W", 0.9921, 0.3383, 0.0445], ["S", 0.6582, 0.0051, 0.9883], ["S", 0.6598, 0.0061, 0.1005], ["Ca", 0.9233, 0.1098, 0.5968], ["Ta", 0.952, 0.496, 0.3092], ["O", 0.5329, 0.7836, 0.4075], ["O", 0.8549, 0.8862, 0.6142], ["O", 0.0703, 0.6686, 0.3453], ["O", 0.8597, 0.7079, 0.5428], ["O", 0.6425, 0.2558, 0.8155], ["O", 0.0042, 0.5188, 0.8998], ["O", 0.6507, 0.7657, 0.276], ["Ta", 0.7507, 0.9673, 0.7262], ["O", 0.1183, 0.7538, 0.6357], ["O", 0.4212, 0.977, 0.7646], ["O", 0.2383, 0.0464, 0.478], ["Ta", 0.6987, 0.6968, 0.6284], ["O", 0.9903, 0.551, 0.5554], ["Ta", 0.5358, 0.842, 0.2696], ["O", 0.4637, 0.9784, 0.4152], ["O", 0.1612, 0.7573, 0.8503], ["O", 0.5964, 0.3014, 0.4078], ["O", 0.3607, 0.7045, 0.2903], ["Ta", 0.8818, 0.0027, 0.4026], ["O", 0.5981, 0.4951, 0.5432], ["Ta", 0.1819, 0.6948, 0.5779], ["O", 0.7696, 0.837, 0.3663], ["O", 0.0921, 0.2615, 0.6528], ["O", 0.6354, 0.7522, 0.6821], ["O", 0.2927, 0.045, 0.8185], ["O", 0.3635, 0.5183, 0.6688], ["O", 0.8887, 0.3835, 0.7084], ["O", 0.7839, 0.041, 0.2487], ["Ta", 0.1992, 0.4508, 0.5047], ["O", 0.8059, 0.1295, 0.7683], ["O", 0.7091, 0.3722, 0.5907], ["O", 0.8959, 0.9401, 0.4609], ["Ca", 0.0861, 0.6075, 0.698], ["O", 0.8009, 0.111, 0.4066], ["O", 0.9297, 0.4352, 0.8064], ["O", 0.1875, 0.6488, 0.7769], ["O", 0.3637, 0.517, 0.556], ["O", 0.1492, 0.2636, 0.7705], ["O", 0.3792, 0.5478, 0.4676], ["O", 0.5984, 0.7373, 0.5764], ["O", 0.3875, 0.8382, 0.5983], ["O", 0.4507, 0.5353, 0.3566], ["O", 0.1718, 0.5523, 0.6223], ["Ta", 0.018, 0.8512, 0.6052], ["Ca", 0.3128, 0.8517, 0.3427], ["O", 0.0987, 0.456, 0.3617], ["O", 0.2577, 0.2615, 0.8665], ["Ta", 0.7429, 0.4817, 0.4191], ["O", 0.8567, 0.5581, 0.275], ["O", 0.2596, 0.6628, 0.519], ["O", 0.7238, 0.5851, 0.367], ["O", 0.3071, 0.2848, 0.5958], ["Ta", 0.2348, 0.1553, 0.5268], ["Ta", 0.9287, 0.2399, 0.2579], ["O", 0.3837, 0.5475, 0.769], ["Ta", 0.797, 0.2934, 0.7642], ["O", 0.2466, 0.7184, 0.4219], ["Ta", 0.5448, 0.8905, 0.5586], ["Ta", 0.5267, 0.6046, 0.5148], ["Ca", 0.0206, 0.8394, 0.4829], ["O", 0.9496, 0.2784, 0.1904], ["O", 0.7594, 0.0598, 0.6701], ["O", 0.5009, 0.8752, 0.2047], ["O", 0.5651, 0.798, 0.4979], ["Ta", 0.2398, 0.845, 0.7876], ["O", 0.5775, 0.8321, 0.756], ["Ta", 0.5996, 0.6576, 0.3897], ["O", 0.4341, 0.2143, 0.538], ["O", 0.4848, 0.1752, 0.6356], ["Ta", 0.451, 0.176, 0.7697], ["Ta", 0.099, 0.5588, 0.8396], ["Ca", 0.7124, 0.2324, 0.6514], ["O", 0.021, 0.9489, 0.2805], ["Ca", 0.1168, 0.1139, 0.7092], ["Ta", 0.154, 0.0926, 0.316], ["O", 0.1323, 0.9929, 0.6452], ["O", 0.4359, 0.3306, 0.7946], ["O", 0.6942, 0.0545, 0.5766], ["O", 0.0652, 0.0933, 0.3751], ["O", 0.6309, 0.5885, 0.4515], ["O", 0.0972, 0.3461, 0.56], ["O", 0.3132, 0.2792, 0.2929], ["O", 0.8588, 0.4317, 0.3789], ["Ta", 0.064, 0.5575, 0.4076], ["Ta", 0.5038, 0.3208, 0.5986], ["O", 0.9005, 0.9452, 0.7307], ["Ta", 0.4282, 0.8237, 0.4512], ["O", 0.8578, 0.6726, 0.6363], ["O", 0.7445, 0.4155, 0.4865], ["O", 0.9459, 0.6286, 0.4394], ["Ca", 0.6627, 0.1597, 0.3628], ["Ca", 0.4847, 0.1474, 0.468], ["O", 0.3366, 0.1452, 0.7194], ["O", 0.2135, 0.4805, 0.8474], ["O", 0.5471, 0.9753, 0.3134], ["Ca", 0.2598, 0.4657, 0.3073], ["O", 0.2137, 0.2841, 0.4893], ["O", 0.0639, 0.2192, 0.2875], ["Ta", 0.2893, 0.3764, 0.8084], ["O", 0.1319, 0.8394, 0.7383], ["O", 0.1402, 0.8368, 0.5535], ["O", 0.4699, 0.9529, 0.5075], ["O", 0.5749, 0.495, 0.6347], ["O", 0.0633, 0.0237, 0.5556], ["Ca", 0.3157, 0.9554, 0.6718], ["O", 0.0656, 0.4444, 0.4613], ["O", 0.0564, 0.4563, 0.2638], ["O", 0.6216, 0.2363, 0.7294], ["Ta", 0.4445, 0.6731, 0.7174], ["Ta", 0.2315, 0.4109, 0.6204], ["O", 0.82, 0.2818, 0.3007], ["Ca", 0.8326, 0.7406, 0.2983], ["Ta", 0.8072, 0.516, 0.5437], ["O", 0.3364, 0.7462, 0.6984], ["O", 0.2697, 0.0279, 0.3346], ["H", 0.5758, 0.9376, 0.1835], ["H", 0.0074, 0.3751, 0.1809], ["H", 0.8149, 0.9723, 0.2498], ["H", 0.4053, 0.2959, 0.3015], ["H", 0.2538, 0.0844, 0.8411], ["H", 0.2105, 0.2707, 0.8941], ["H", 0.9895, 0.5833, 0.9192], ["H", 0.6609, 0.2969, 0.8469]]}, "definitions": "The barrier for holes is the channel's valence edge less the insulator's, and that for electrons is the insulator's conduction edge less the channel's. By our own rule, the glass's valence edge passes over one filled level for every 20 anions, which in oxides usually puts it 0.2 to 0.7 eV under the highest, and with nitrogen can put it further. Its conduction edge passes over up to as many empty levels that are spread over fewer than ten atoms.", "run_times": ["r²SCAN and HSE06 on the channel in our DFT code, 2 runs (3 to 12 atoms): 22 to 28 s each on 16 vCPUs (AMD EPYC, Intel Xeon).", "melt, quench and vibrations of the glass with PET-MAD, 6 runs (104 atoms): 1,608 to 1,800 s each on 4 vCPUs (AMD EPYC).", "r²SCAN relaxation of the glass in our DFT code, 6 runs (104 atoms): 127 to 1,175 s each on 16 vCPUs (AMD EPYC, Intel Xeon).", "levels of the glass in our DFT code, once with HSE06 and twice with dielectric-dependent PBE0, 6 runs (104 atoms): 307 to 960 s each on 16 vCPUs (AMD EPYC, Intel Xeon).", "melt and quench of the film with PET-MAD, 16 runs (125 atoms): 1,939 to 2,838 s each on 4 vCPUs (AMD EPYC).", "relaxation of the sheet on the film with PET-MAD and D3, 16 runs (161 atoms): 454 to 661 s each on 4 vCPUs (AMD EPYC).", "r²SCAN+rVV10 relaxation of the stack in our DFT code, 16 runs (161 atoms): 71 to 257 s each on 16 vCPUs (AMD EPYC, Intel Xeon)."]}